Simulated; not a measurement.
{"formula": "La2CuAg3", "space_group": "Fmmm", "property": "Bader charges", "method": {"name": "r²SCAN, with Bader's analysis of the density", "program": "our DFT code", "known_error": "In our tests on over 100 crystals, our DFT code's and VASP's mean charges of an element differed by 0.01 e in the median, and by about 0.3 e at most, in perchlorates, where our DFT code's match a calculation with all the electrons."}, "notes": ["A Bader charge is not an oxidation state: in a salt it's usually smaller, and in an alloy it also counts how the atoms share the space.", "Our own script averages the atoms' charges, and gives any maximum of the density on a bond between two like atoms of a non-metal or metalloid to those atoms.", "Electrons between the atoms, as in an electride, count as an atom's unless the density has a maximum there."], "structure": {"cell": {"a": 7.604, "b": 9.325, "c": 16.161}, "sites": [["La", "8f", 0.25, 0.25, 0.25], ["La", "8g", 0.25, 0, 0], ["Cu", "8i", 0, 0, 0.1666], ["Ag", "8i", 0, 0, 0.3287], ["Ag", "16m", 0, 0.243, 0.0854]], "relaxed_in": "r²SCAN", "starting_structure": "a calculated one from the Alexandria database"}, "values": {"mean_charges_e": {"La": 1.48, "Cu": -0.57, "Ag": -0.8}, "mean_basin_volumes_Å3": {"La": 23.5, "Cu": 20.5, "Ag": 25.2}}, "ground_state": {"method": "r²SCAN", "program": "our DFT code", "energy_above_hull_meV_per_atom": 24, "magnetic_order": "none"}, "run_times": {"this_property": ["Our DFT code, r²SCAN single point with Bader charges (12 atoms, 297 k-points): 56 s on 4 vCPUs (Intel Xeon)."]}}